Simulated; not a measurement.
{"formula": "Sc2Ir2Zn", "space_group": "C2/c", "property": "optical response and colour of a metal", "method": {"name": "r²SCAN", "program": "dft", "known_error": "In our tests on 21 metals, its reflectance near 633 nm missed the measured one by 4 percentage points in the median, but by 19 to 28 in copper, TiN and AuAl₂, and in an earlier test by 38 in VN."}, "notes": ["The spectrum is that of independent particles, without local fields or spin–orbit coupling. The free electrons' damping isn't calculated, but taken as 0.1 eV. The transitions between bands are smeared by 0.1 eV, and their lifetimes, which would smooth peaks and dips, are left out.", "A reflectance is a flat surface's at normal incidence, and the colour is that of its mirror reflection in daylight. They and ε are means over polarisations. The film is free-standing and has that mean ε, and the sunlight is AM1.5G. The sphere is far smaller than the wavelength, and a value for a range is a mean over photon energy.", "The lowest plasmon is taken as the first energy at which ε₁ rises through zero with an ε₂ under 2, or under 5 if that zero is sharp. The strongest peak of energy loss can lie far higher. Over 8 eV ε₁ often grazes zero, so the plasmon can be many eV wide, and another zero could have counted. Its energy hasn't been tested against measurement."], "values": {"unscreened_plasma_energy_of_free_electrons_eV": 2.43, "least_unscreened_plasma_energy_over_polarisations_eV": 2.23, "polarisation_of_plasmon_and_onset": "in the direction in which the crystal conducts best", "lowest_plasmon_eV": 12.24, "interband_onset_eV": null, "reflectance_percent": {"450 nm": 50, "550 nm": 49, "633 nm": 52, "650 nm": 52}, "permittivity_at_633_nm": {"ε1": 4.5, "ε2": 21}, "interband_ε2": {"0.5 eV": 51, "0.75 eV": 38, "1 eV": 30, "1.25 eV": 25, "1.5 eV": 24, "2 eV": 21, "3 eV": 17, "5 eV": 9.0}, "colour_CIELAB": {"L*": 76, "a*": 1, "b*": 0, "C*": 1}, "sunlight_absorbed_by_an_opaque_piece_percent": 47, "daylight_through_a_10_nm_film_percent": 23, "width_of_hyperbolic_range_eV": 0.0, "absorption_of_a_small_sphere_in_water_um2_per_um3": {"400 to 700 nm": 12, "700 to 1350 nm": 4.8}, "mean_interband_ε2_from_800_to_2500_nm": 32}, "structure": {"cell": {"a": 9.708, "b": 5.054, "c": 7.659, "beta": 109.18}, "sites": [["Sc", "8f", 0.1458, 0.1571, 0.1488], ["Ir", "8f", 0.1355, 0.3446, 0.5175], ["Zn", "4e", 0, 0.6636, 0.25]], "relaxed_in": "r²SCAN", "starting_structure": "a guess, made by putting other elements into a known structure and scaling its cell"}, "ground_state": {"method": "r²SCAN", "program": "dft", "energy_above_hull_meV_per_atom": 123, "magnetic_order": "none"}, "notes_on_the_results": {"notes": ["The free electrons' plasma energy is 2.43 eV (2.7 at 4° from c, 2.4 along b and 2.2 nearly perpendicular to the bc plane). The plasmon is given for light polarised in the direction in which the crystal conducts best. That polarisation's ε₁ first rises through zero at 0.64 eV, but with an ε₂ of 42 that is too damped to count as a plasmon. The lowest zero that is sharp, or has little loss, is the plasmon at 12.24 eV.", "For light polarised in the direction in which the crystal conducts best, the ε₂ of the transitions between bands is already over 1 at 0.3 eV, the lowest energy that is looked at, so no onset is given. A clear window, in which it stays under 1 just above the plasmon, is looked for only where the plasmon lies under 5 eV.", "At 633 nm, depending on the polarisation, the reflectance runs from 48 to 57%, a contrast of 8 points by the unrounded values.", "The absorption of a small sphere of it in water has no strong, clear peak between 0.5 and 5 eV, but rises to 59 μm² per μm³ by 5 eV. The sphere's plasmon needs ε₁ near −3.5 and a small ε₂.", "From 2.06 eV to 3.89 eV, ε₁ is negative for one polarisation and positive for another, and that is the widest of several such stretches. But to count as hyperbolic it has to be larger in size than ε₂ in both, and no such range is 0.05 eV wide. Within that stretch it comes nearest at 3.24 eV, where ε is −2.3 + 15i along c and 3.6 + 19i along b."]}, "run_times": {"this_property": ["r²SCAN single point with independent-particle optics (10 atoms, 405 k-points, 162 bands, k·p interpolation between the k-points): 67 s on 16 vCPUs (AMD EPYC)."]}}